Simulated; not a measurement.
{"formula": "RaAl2Sb2O7", "space_group": "R32", "property": "relaxed structure and formation energy", "method": {"name": "r²SCAN", "program": "dft", "known_error": "On oxides and halides in our tests, it missed measured formation enthalpies by 0.07 eV per atom and volumes by 1% on average."}, "notes": ["A learned potential took the relaxation's first steps, and DFT finished it. No distortion of lower symmetry was looked for, except any that an order of spins or orbitals brings, so the crystal may be unstable against one.", "The values with spin–orbit coupling rest on a further run, with no atom moved. All the others leave it out.", "The hull is built from a list of measured and predicted phases of these elements, in the same method. Most of those were relaxed by a learned potential and then loosely by DFT, which in a few left the potential's cell as it was.", "A label such as O1 counts that element's sites, in the structure's order.", "The formation energy is relative to bcc Ra, fcc Al, rhombohedral Sb and O₂ molecules.", "Our list of phases has no other structure of this formula, so none was compared.", "Nearly all the compounds of Ra from which the hull is built are copies of like elements' compounds, so a missing competing phase is likelier than usual.", "Radium has no stable isotope, so this crystal is radioactive.", "The gap in r²SCAN is typically 20 to 30% too narrow, by our tests."], "values": {"formation_energy_eV_per_atom": -2.534, "energy_above_hull_meV_per_atom": 0, "cohesive_energy_eV_per_atom": 5.34, "band_gap_eV": 3.85, "gap_is_direct": false, "least_direct_gap_eV": 4.06, "density_g_per_cm3": 4.95, "volume_Å3_per_atom": 17.76, "magnetic_order": "none", "formation_energy_with_spin_orbit_eV_per_atom": -2.528, "band_gap_with_spin_orbit_eV": 3.83, "least_direct_gap_with_spin_orbit_eV": 4.05, "dimensions_of_bonding": 3, "is_polar": false, "nearest_neighbours_Å": {"Al–O": 1.71, "Sb–O": 1.95, "Ra–O": 2.88}, "neighbours": {"Ra": "6 O at 2.88 Å [RaO₆ trigonal prism; 6 more O at 3.60 Å]", "Al": "4 O (1 at 1.71 and 3 at 1.77 Å) [AlO₄ tetrahedron]", "Sb": "3 O at 1.95 Å [SbO₃ trigonal pyramid]", "O1": "2 Al at 1.71 Å (180° apart)", "O2": "1 Al at 1.77 Å, 1 Sb at 1.95 Å (Al–O–Sb 119°) and 1 Ra at 2.88 Å"}, "shortest_distances_of_other_pairs_Å": {"Al–Sb": 3.21, "Al–Al": 3.43, "Ra–Al": 3.95}, "lowest_mixture_of_other_formulas": [{"formula": "RaAl4Sb2O12", "space_group": "I4/m", "share_of_atoms": 0.475, "formation_energy_eV_per_atom": -2.732, "structure_is_by_analogy": true}, {"formula": "RaAl2O4", "space_group": "P6_322", "share_of_atoms": 0.233, "formation_energy_eV_per_atom": -3.29, "structure_is_by_analogy": true}, {"formula": "RaSb2O6", "space_group": "P-31m", "share_of_atoms": 0.225, "formation_energy_eV_per_atom": -2.045, "structure_is_by_analogy": true}, {"formula": "Sb", "share_of_atoms": 0.067}], "energy_above_that_mixture_meV_per_atom": -9}, "structure": {"cell": {"a": 5.509, "c": 24.323}, "sites": [["Ra", "3a", 0, 0, 0], ["Al", "6c", 0, 0, 0.4296], ["Sb", "6c", 0, 0, 0.2202], ["O", "3b", 0, 0, 0.5], ["O", "18f", 0.0001, 0.5769, 0.9301]], "relaxed_in": "r²SCAN", "before_relaxation": {"source": "a guess, made by putting other elements into another crystal's structure, with its cell estimated from like compounds, by learned potentials and a fit to DFT's volumes", "space_group": "R32", "cell": {"a": 5.49, "c": 24.236}, "sites": [["Ra", "3a", 0, 0, 0], ["Al", "6c", 0, 0, 0.4293], ["Sb", "6c", 0, 0, 0.219], ["O", "3b", 0, 0, 0.5], ["O", "18f", 0.0013, 0.5822, 0.9303]]}}, "notes_on_the_results": {"notes": ["Through its 6 O, Ra shares corners with 6 Al and 6 Sb. Through its 4 O, Al shares corners with 3 Ra, 1 Al (Al–O–Al 180°) and 3 Sb. Through its 3 O, Sb shares corners with 3 Ra and 3 Al.", "The relaxed crystal is itself among the listed phases, one built by analogy with a form of BaAl₂Sb₂O₇.", "No moments survive from a start with parallel spins.", "The band gap is indirect, from Γ to a point near k = (0.34, 0.34, 0). The least direct gap lies at a point near k = (0.35, 0.35, 0). Here k is in the reciprocal axes of the conventional cell."]}, "run_times": {"relaxation_and_ground_state": ["The learned potential PET-MAD, first guess at the structure, which DFT may not use (12 atoms): 10 s on 4 vCPUs (AMD EPYC).", "r²SCAN single point, 3 runs (12 atoms): from 8 s (36 k-points) to 30 s (49 k-points, spin-polarised) on 4 vCPUs, summing to 53 s.", "r²SCAN relaxation (12 atoms, 49 k-points, 6 steps): 26 s on 4 vCPUs (AMD EPYC).", "r²SCAN single point with band energies, 3 runs (12 atoms, 49 k-points): from 20 s (bands at 12 k-points) to 31 s (bands at 36 k-points) on 4 vCPUs (Intel Xeon), summing to 71 s.", "r²SCAN+SOC single point with band energies (12 atoms, 36 k-points, bands at 11 k-points): 23 s on 16 vCPUs (Intel Xeon).", "Together these used 17 vCPU-minutes."]}}